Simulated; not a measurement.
{"material": "amorphous SiO₂/largely crystalline HfO₂ with an oxide layer of 50% Hg and 50% Mo", "family": "dipole layers between amorphous silica and largely crystalline hafnia", "design": {"dopant": "Mo", "codopant": "Hg", "share": 50}, "added_cations_1e14_per_cm2": {"Hg": 3.63, "Mo": 3.63}, "method": "Learned potentials made this structure. NEP89 quenched the two films, and PET-MAD relaxed them, and then, with every mass set to 25 u, melted the middle of the stack at 5000 K, held it at 3200 K for 4.5 ps, cooled it to 1400 K in 9 ps and then to 100 K, and relaxed it. r²SCAN at 500 eV (PAW, Γ point, dipole correction) then relaxed it for up to 12 steps, towards 0.12 eV/Å. Atoms tagged 0 stayed where the potentials put them, and those tagged 2 moved as one body. The undoped stacks' and crystalline oxides' values were calculated beforehand in the DFT code, with the same PAW files. A threshold shift is the vacuum step of a blank, which is the same stack with a layer of HfO₂, less this stack's.", "check_against_measurements": "This method missed its check: for six elements, differences between mean shifts were 0.32 V off, where 0.25 was allowed and predicting no change gives 0.44. That supports a large change's direction, and not its size. The other quantities are unchecked. No measured shift was compared for Hg. No measured shift was compared for Mo.", "limits": "There is no silicon channel, gate metal or fixed charge, and the layer was put at the interface by hand. The potentials have no explicit long-range electrostatics. PET-MAD's energies favour large dipoles more than r²SCAN's do, so it probably exaggerates differences between layers. The slab's free faces can set its gap. The melt's height is fixed by an assumed volume for each oxide, which the added thickness mostly repeats.", "note": "This is one small glass. Its step scatters from glass to glass by 0.6 to 1.2 V, depending on the layer, so only the mean of many is a prediction. A state's shares are as the DFT code divides it among the atoms, and another division would give other shares.", "zero_of_the_shifts": "The blank only adds HfO₂ to HfO₂, which should shift nothing, yet its vacuum step lies 0.26 ± 0.05 V from that of the stack with no layer, for an unknown cause. So the zero of these shifts is unsure by about that much, and those from the blank were mostly more negative than the measured ones.", "threshold_shift_of_all_cells_V": {"mean": -0.669, "standard_error": 0.073, "cells": 98, "mean_from_the_stack_with_no_layer": -0.416}, "r2SCAN": {"vacuum_step_hafnia_less_silica_eV": -0.471, "slab_gap_eV": 0.931, "highest_filled_state_shares": {"O": 0.95, "Si": 0.0, "Hf": 0.05, "Hg": 0.0, "Mo": 0.0}, "lowest_empty_state_shares": {"O": 0.45, "Si": 0.01, "Hf": 0.02, "Hg": 0.48, "Mo": 0.05}, "threshold_shift_V": -1.387, "largest_force_left_eV_per_angstrom": 0.504, "dopants": {"Hg": {"effective_coordination_number": 2.39, "oxygen_bond_angstrom": 2.093, "share_of_its_oxygens_on_Si": 0.5, "share_of_its_oxygens_on_Hf": 0.38}, "Mo": {"effective_coordination_number": 4.13, "oxygen_bond_angstrom": 1.803, "share_of_its_oxygens_on_Si": 0.06, "share_of_its_oxygens_on_Hf": 0.72}}, "Si_O_Si_bridges": 44, "oxygens_on_one_Si": 8, "O_O_bonds": 0}, "structure_from_the_learned_potentials": {"cell_angstrom": [10.5, 10.5, 30.0], "elements": "O O Si O Si O O O O O Si Si O O O O O O O Si O O Si O O O O O Si O O O O Si O Si O Si O O Si O O O Si O O O Si O Si Si Si Si Si O O O O O O O O O Si Si Si Si O Si O Si Hf O O O Hf Hf O O O O O O Hf Hf O O O O O O O O O O O O O O O Hf Hf O O Hf Hf O O Hf Hf O O O Hf O O Hf Hf Hf O Hf O O O O O Hf O O Hf Hf O Hf O O O O Hf Hf O O Hf Hf O Hg Hg O O O O Hg O O Mo Mo O O Hg Mo O O O O Mo O O O", "tags": "000100110111100000111011001101010000010101100100101111111100111110000000112212212121222121111221222222112111122221221122112121122211211112121112111111111111111111111111", "positions_angstrom": [[3.497, 2.172, 6.276], [4.709, 10.22, 8.603], [0.591, 2.062, 8.638], [7.355, 2.495, 9.443], [2.102, 1.363, 6.286], [1.678, 7.81, 5.178], [0.763, 2.138, 10.218], [3.864, 6.658, 13.805], [9.574, 1.588, 8.294], [8.709, 0.341, 10.413], [6.669, 3.938, 9.795], [9.19, 5.143, 11.379], [5.266, 3.761, 10.666], [1.025, 2.388, 5.62], [9.637, 4.157, 6.369], [4.038, 8.484, 5.83], [7.383, 0.137, 8.245], [5.687, 0.768, 6.436], [5.354, 8.461, 10.132], [4.715, 7.146, 12.534], [9.946, 6.119, 10.33], [10.448, 8.305, 8.911], [4.644, 1.015, 9.617], [7.796, 4.632, 10.721], [1.365, 6.654, 7.558], [8.922, 6.267, 7.989], [8.279, 8.138, 10.032], [2.437, 8.001, 9.791], [2.509, 8.99, 5.936], [9.857, 9.131, 12.069], [2.26, 10.498, 5.411], [3.504, 1.727, 10.505], [4.19, 7.248, 8.206], [8.236, 1.189, 9.113], [9.948, 6.637, 5.643], [6.011, 10.142, 7.577], [7.526, 5.428, 5.949], [4.026, 7.566, 9.81], [5.747, 3.474, 6.35], [4.223, 2.673, 12.928], [4.978, 2.168, 6.89], [8.793, 5.972, 12.694], [10.285, 4.01, 11.739], [4.911, 2.234, 8.533], [9.001, 5.64, 6.497], [6.242, 6.647, 12.574], [5.216, 6.1, 6.31], [1.629, 1.094, 7.834], [1.094, 3.074, 11.523], [0.963, 3.523, 7.998], [5.715, 9.43, 11.398], [9.342, 7.177, 9.274], [3.927, 3.076, 11.382], [3.901, 6.189, 15.364], [7.482, 6.349, 13.595], [4.051, 6.588, 11.128], [4.712, 8.804, 12.517], [2.504, 3.903, 11.322], [6.573, 4.87, 8.403], [2.074, 9.091, 7.488], [7.212, 9.362, 11.976], [5.589, 0.46, 10.838], [1.318, 2.074, 12.77], [6.817, 10.039, 18.804], [8.581, 9.359, 11.105], [6.244, 4.941, 6.796], [4.938, 7.596, 6.838], [1.471, 7.997, 8.484], [6.199, 8.6, 7.11], [1.042, 6.544, 5.959], [1.518, 5.007, 5.676], [0.704, 3.779, 6.395], [6.418, 6.072, 20.389], [4.996, 9.165, 17.094], [6.31, 6.491, 23.007], [9.81, 3.968, 22.817], [5.037, 3.377, 18.884], [8.06, 5.375, 23.299], [8.056, 9.254, 24.753], [6.289, 6.134, 18.351], [6.31, 3.966, 22.815], [2.39, 10.297, 18.886], [2.81, 6.49, 23.008], [2.099, 2.514, 15.367], [4.559, 5.376, 23.299], [1.058, 0.128, 23.285], [8.063, 6.816, 24.819], [1.072, 5.119, 21.205], [9.809, 1.247, 22.999], [0.475, 7.607, 17.369], [8.193, 5.22, 21.204], [4.612, 1.358, 15.655], [5.346, 7.914, 19.779], [4.557, 9.255, 24.757], [4.56, 6.815, 24.822], [4.506, 5.716, 21.126], [6.307, 9.218, 22.803], [4.558, 4.002, 24.768], [9.81, 6.493, 22.997], [4.558, 1.56, 24.814], [9.81, 9.221, 22.801], [6.31, 7.965, 24.39], [2.164, 4.042, 16.893], [7.059, 5.09, 14.492], [2.81, 9.216, 22.803], [9.859, 4.422, 20.467], [9.188, 0.846, 19.803], [4.815, 1.356, 18.437], [3.076, 7.076, 16.435], [1.059, 5.376, 23.298], [9.81, 7.963, 24.384], [1.06, 4.002, 24.77], [1.059, 1.559, 24.816], [9.159, 4.014, 18.49], [2.81, 7.964, 24.39], [2.809, 1.242, 22.998], [8.508, 3.509, 16.027], [4.542, 7.236, 17.917], [9.81, 2.709, 24.397], [6.309, 2.708, 24.395], [4.473, 10.161, 21.115], [9.737, 8.08, 20.785], [8.058, 4.001, 24.771], [6.414, 3.503, 17.344], [2.808, 3.966, 22.814], [3.493, 4.641, 15.475], [9.812, 6.381, 19.547], [4.558, 0.126, 23.283], [1.055, 6.814, 24.819], [6.309, 1.243, 23.001], [6.996, 5.221, 16.459], [1.981, 1.729, 19.761], [8.059, 1.559, 24.818], [2.628, 9.112, 20.593], [1.371, 0.189, 21.134], [7.978, 0.085, 21.196], [9.617, 1.34, 17.719], [1.058, 9.254, 24.756], [2.757, 5.404, 20.106], [8.059, 0.129, 23.284], [7.672, 7.78, 20.896], [6.229, 4.087, 20.096], [6.319, 9.355, 20.704], [2.809, 2.708, 24.393], [2.977, 7.291, 19.311], [1.405, 10.05, 17.055], [0.445, 0.253, 12.624], [7.635, 1.99, 19.177], [7.791, 7.608, 14.552], [5.383, 6.415, 16.05], [9.795, 9.491, 19.464], [0.98, 6.753, 13.683], [3.289, 3.194, 20.132], [7.142, 0.915, 16.567], [3.414, 1.754, 14.439], [10.337, 6.073, 17.661], [1.946, 2.356, 17.922], [2.882, 0.22, 13.942], [9.428, 8.662, 14.986], [8.393, 2.634, 17.537], [1.162, 7.896, 21.109], [0.027, 2.374, 20.228], [1.226, 4.948, 18.645], [0.448, 9.913, 15.274], [5.824, 0.221, 17.488], [0.536, 5.052, 16.278], [8.684, 6.221, 16.946], [3.802, 4.907, 18.236]]}, "structure_after_r2SCAN": {"cell_angstrom": [10.5, 10.5, 30.0], "elements": "O O Si O Si O O O O O Si Si O O O O O O O Si O O Si O O O O O Si O O O O Si O Si O Si O O Si O O O Si O O O Si O Si Si Si Si Si O O O O O O O O O Si Si Si Si O Si O Si Hf O O O Hf Hf O O O O O O Hf Hf O O O O O O O O O O O O O O O Hf Hf O O Hf Hf O O Hf Hf O O O Hf O O Hf Hf Hf O Hf O O O O O Hf O O Hf Hf O Hf O O O O Hf Hf O O Hf Hf O Hg Hg O O O O Hg O O Mo Mo O O Hg Mo O O O O Mo O O O", "tags": "000100110111100000111011001101010000010101100100101111111100111110000000112212212121222121111221222222112111122221221122112121122211211112121112111111111111111111111111", "positions_angstrom": [[3.497, 2.172, 6.276], [4.709, 10.22, 8.603], [0.591, 2.062, 8.638], [7.362, 2.494, 9.466], [2.102, 1.363, 6.286], [1.678, 7.81, 5.178], [0.736, 2.163, 10.221], [3.839, 6.259, 13.616], [9.574, 1.588, 8.294], [8.668, 0.33, 10.425], [6.685, 3.948, 9.801], [9.212, 5.189, 11.376], [5.28, 3.741, 10.67], [1.025, 2.388, 5.62], [9.637, 4.157, 6.369], [4.038, 8.484, 5.83], [7.383, 0.137, 8.245], [5.687, 0.768, 6.436], [5.315, 8.432, 10.142], [4.694, 6.936, 12.418], [9.966, 6.132, 10.308], [10.448, 8.305, 8.911], [4.625, 1.003, 9.614], [7.818, 4.646, 10.732], [1.365, 6.654, 7.558], [8.922, 6.267, 7.989], [8.258, 8.125, 10.02], [2.429, 8.019, 9.796], [2.509, 8.99, 5.936], [9.78, 9.144, 12.096], [2.26, 10.498, 5.411], [3.457, 1.743, 10.44], [4.19, 7.248, 8.206], [8.236, 1.189, 9.113], [9.948, 6.637, 5.643], [6.011, 10.142, 7.577], [7.526, 5.428, 5.949], [3.998, 7.545, 9.779], [5.747, 3.474, 6.35], [4.203, 2.562, 12.863], [4.978, 2.168, 6.89], [8.823, 6.095, 12.66], [10.297, 4.058, 11.764], [4.911, 2.234, 8.533], [9.001, 5.64, 6.497], [6.207, 6.413, 12.441], [5.216, 6.1, 6.31], [1.629, 1.094, 7.834], [1.084, 3.109, 11.514], [0.963, 3.523, 7.998], [5.639, 9.356, 11.439], [9.341, 7.183, 9.26], [3.917, 3.057, 11.341], [3.978, 5.611, 15.101], [7.43, 6.238, 13.497], [4.033, 6.466, 10.999], [4.7, 8.586, 12.545], [2.508, 3.908, 11.325], [6.573, 4.87, 8.403], [2.074, 9.091, 7.488], [7.154, 9.315, 11.975], [5.454, 0.394, 10.91], [1.271, 2.077, 12.744], [6.812, 9.548, 18.576], [8.516, 9.343, 11.096], [6.244, 4.941, 6.796], [4.938, 7.596, 6.838], [1.471, 7.997, 8.484], [6.199, 8.6, 7.11], [1.042, 6.544, 5.959], [1.518, 5.007, 5.676], [0.704, 3.779, 6.395], [6.382, 5.578, 20.213], [4.958, 8.64, 16.873], [6.247, 6.028, 22.79], [9.747, 3.505, 22.6], [4.997, 2.878, 18.624], [7.997, 4.912, 23.082], [7.992, 8.792, 24.536], [6.321, 5.646, 18.139], [6.247, 3.503, 22.598], [2.365, 9.932, 18.699], [2.746, 6.027, 22.792], [2.031, 2.01, 15.308], [4.496, 4.913, 23.082], [0.995, -0.335, 23.068], [8.0, 6.353, 24.602], [1.008, 4.631, 20.964], [9.746, 0.784, 22.782], [0.465, 7.32, 17.425], [8.134, 4.735, 20.981], [4.587, 0.922, 15.325], [5.348, 7.418, 19.536], [4.494, 8.792, 24.54], [4.496, 6.352, 24.605], [4.448, 5.263, 20.9], [6.244, 8.756, 22.586], [4.494, 3.539, 24.551], [9.746, 6.03, 22.78], [4.494, 1.097, 24.597], [9.747, 8.758, 22.584], [6.247, 7.502, 24.173], [2.094, 3.614, 16.692], [7.205, 4.895, 14.33], [2.746, 8.753, 22.586], [9.791, 3.898, 20.314], [9.096, 0.351, 19.586], [4.799, 0.863, 18.132], [3.089, 6.551, 16.122], [0.995, 4.913, 23.081], [9.747, 7.5, 24.167], [0.997, 3.539, 24.553], [0.996, 1.096, 24.599], [9.106, 3.552, 18.278], [2.746, 7.502, 24.173], [2.745, 0.779, 22.781], [8.459, 3.061, 15.812], [4.585, 6.756, 17.759], [9.746, 2.246, 24.18], [6.246, 2.245, 24.178], [4.417, 9.665, 20.867], [9.68, 7.644, 20.686], [7.995, 3.538, 24.554], [6.386, 3.039, 17.096], [2.744, 3.503, 22.597], [3.457, 4.108, 15.206], [9.748, 5.919, 19.374], [4.494, -0.337, 23.066], [0.991, 6.351, 24.602], [6.246, 0.78, 22.784], [7.073, 4.768, 16.297], [1.902, 1.312, 19.626], [7.996, 1.096, 24.601], [2.561, 8.657, 20.405], [1.302, -0.286, 20.915], [7.885, -0.364, 20.971], [9.547, 0.833, 17.49], [0.995, 8.791, 24.539], [2.724, 4.925, 19.921], [7.996, -0.334, 23.067], [7.633, 7.305, 20.699], [6.149, 3.611, 19.848], [6.272, 8.876, 20.506], [2.746, 2.245, 24.176], [2.974, 6.803, 19.051], [1.332, 9.836, 16.934], [0.365, 0.298, 12.496], [7.537, 1.517, 18.911], [7.445, 7.549, 14.472], [5.369, 5.86, 15.879], [9.729, 9.016, 19.31], [1.305, 7.214, 15.111], [3.248, 2.76, 19.898], [7.116, 0.369, 16.278], [3.37, 1.485, 14.228], [10.322, 5.745, 17.593], [1.746, 1.972, 17.806], [2.844, 0.043, 13.501], [9.078, 8.57, 14.831], [8.345, 2.165, 17.327], [1.121, 7.396, 20.854], [-0.084, 1.884, 20.053], [1.136, 4.527, 18.407], [0.482, 9.26, 15.08], [5.823, -0.304, 17.247], [0.707, 4.972, 16.02], [8.749, 5.848, 16.716], [3.731, 4.412, 17.969]]}, "run_times": ["melt and quench of 2 cells with the learned potential PET-MAD, 64 runs (168 atoms): 3,523 to 6,731 s each on 4 vCPUs (AMD EPYC, Intel Xeon).", "r²SCAN relaxation, 121 runs (168 atoms): 166 to 1,417 s each on 16 vCPUs (AMD EPYC, Intel Xeon).", "HSE06 single point, 3 runs (168 atoms): 482 to 1,076 s each on 16 vCPUs (AMD EPYC, Intel Xeon)."]}